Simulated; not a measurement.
{"series": "Core levels of the products of the adsorption of compounds of Mo on bare Ir(111)", "what_changes": "the ligands", "about": "These values are gathered from the members' own records, and the series may have further members that aren't given here. A pair of members is compared in the methods that have both. The methods disagree on it if two put it in opposite orders, each by more than any stated margin, and it's otherwise too close to tell if one is within that margin. Signs are counted likewise. A percentage is null where the mean size is within the margin. Agreement between methods doesn't show that they're right.", "quantities": [{"quantity": "Mo 3d5/2 binding energy from the Fermi level, in eV", "methods_and_checks": ["Plane-wave PAW DFT in VASP 6.6.1, as the difference of total energies with and without a core hole, corrected on a surface for the hole's periodic images. Each functional takes the same structure, which r²SCAN+rVV10 in our DFT code relaxed, mostly from a learned potential's proposal. Each element's binding energies are tied to one measured line, so the functionals' agreement on their size shows little, and it's their changes between members that test them. The runs have a frozen core, and on our test molecules r²SCAN's 2p shifts of Al, Si, P and S were on average 6 to 7% larger than all-electron PySCF's, by up to 0.6 eV, and some metals' were off by as large a share or more. A small shift whose initial- and final-state parts nearly cancel can be off by a larger one. A member with unlike atoms of an element gives the sort that its note names. Unless the quantity names an element, that atom can be of another element from one member to the next, as the one that binds comes first. Outside metals each face has its own zero, its vacuum level, so a change of binding energy between faces includes that of their potentials, and spectra wouldn't show it as it stands. Members can differ in their site and coverage, and their own records have the known errors."], "members": [{"member": "MoOCl4", "note": "3d5/2 of Mo in Cl3MoO, bonded to O and 3 Cl, and to 2 Ir of the surface; its sort is unchecked against measurements", "r²SCAN": 229.34, "RPBE": 229.19, "PBEsol": 229.18}, {"member": "Mo(CO)6", "note": "", "r²SCAN": 227.52, "RPBE": 227.53, "PBEsol": 227.49}], "agreement": {"margin": 0.1, "all methods": {"on_each_member's_sign": {"agree": 2, "disagree": 0}, "on_each_pair's_order": {"agree": 1, "disagree": 0}}, "RPBE against r²SCAN": {"on_each_member's_sign": {"agree": 2, "disagree": 0}, "on_each_pair's_order": {"agree": 1, "disagree": 0}, "mean_difference": -0.07, "mean_absolute_difference_as_percent_of_the_mean_size": 0.0, "mean_absolute_difference_in_changes_between_members_as_percent_of_their_mean_size": 8.8}, "PBEsol against r²SCAN": {"on_each_member's_sign": {"agree": 2, "disagree": 0}, "on_each_pair's_order": {"agree": 1, "disagree": 0}, "mean_difference": -0.095, "mean_absolute_difference_as_percent_of_the_mean_size": 0.0, "mean_absolute_difference_in_changes_between_members_as_percent_of_their_mean_size": 7.1}}}, {"quantity": "shift of the named atom's line from the free molecule's, in eV", "methods_and_checks": ["Plane-wave PAW DFT in VASP 6.6.1, as the difference of total energies with and without a core hole, corrected on a surface for the hole's periodic images. Each functional takes the same structure, which r²SCAN+rVV10 in our DFT code relaxed, mostly from a learned potential's proposal. Each element's binding energies are tied to one measured line, so the functionals' agreement on their size shows little, and it's their changes between members that test them. The runs have a frozen core, and on our test molecules r²SCAN's 2p shifts of Al, Si, P and S were on average 6 to 7% larger than all-electron PySCF's, by up to 0.6 eV, and some metals' were off by as large a share or more. A small shift whose initial- and final-state parts nearly cancel can be off by a larger one. A member with unlike atoms of an element gives the sort that its note names. Unless the quantity names an element, that atom can be of another element from one member to the next, as the one that binds comes first. Outside metals each face has its own zero, its vacuum level, so a change of binding energy between faces includes that of their potentials, and spectra wouldn't show it as it stands. Members can differ in their site and coverage, and their own records have the known errors."], "members": [{"member": "MoOCl4", "note": "3d5/2 of Mo in Cl3MoO, bonded to O and 3 Cl, and to 2 Ir of the surface; counted from free MoOCl4's Mo bonded to O and 4 Cl; its sort is unchecked against measurements", "r²SCAN": -5.17, "RPBE": -5.01, "PBEsol": -4.71}, {"member": "Mo(CO)6", "note": "", "r²SCAN": -1.76, "RPBE": -1.82, "PBEsol": -1.66}], "agreement": {"margin": 0.1, "all methods": {"on_each_member's_sign": {"agree": 2, "disagree": 0}, "on_each_pair's_order": {"agree": 1, "disagree": 0}}, "RPBE against r²SCAN": {"on_each_member's_sign": {"agree": 2, "disagree": 0}, "on_each_pair's_order": {"agree": 1, "disagree": 0}, "mean_difference": 0.05, "mean_absolute_difference_as_percent_of_the_mean_size": 3.2, "mean_absolute_difference_in_changes_between_members_as_percent_of_their_mean_size": 6.5}, "PBEsol against r²SCAN": {"on_each_member's_sign": {"agree": 2, "disagree": 0}, "on_each_pair's_order": {"agree": 1, "disagree": 0}, "mean_difference": 0.28, "mean_absolute_difference_as_percent_of_the_mean_size": 8.1, "mean_absolute_difference_in_changes_between_members_as_percent_of_their_mean_size": 10.6}}}, {"quantity": "O 1s binding energy from the Fermi level, in eV", "methods_and_checks": ["Plane-wave PAW DFT in VASP 6.6.1, as the difference of total energies with and without a core hole, corrected on a surface for the hole's periodic images. Each functional takes the same structure, which r²SCAN+rVV10 in our DFT code relaxed, mostly from a learned potential's proposal. Each element's binding energies are tied to one measured line, so the functionals' agreement on their size shows little, and it's their changes between members that test them. The runs have a frozen core, and on our test molecules r²SCAN's 2p shifts of Al, Si, P and S were on average 6 to 7% larger than all-electron PySCF's, by up to 0.6 eV, and some metals' were off by as large a share or more. A small shift whose initial- and final-state parts nearly cancel can be off by a larger one. A member with unlike atoms of an element gives the sort that its note names. Unless the quantity names an element, that atom can be of another element from one member to the next, as the one that binds comes first. Outside metals each face has its own zero, its vacuum level, so a change of binding energy between faces includes that of their potentials, and spectra wouldn't show it as it stands. Members can differ in their site and coverage, and their own records have the known errors."], "members": [{"member": "MoOCl4", "note": "1s of O in Cl3MoO, bonded to Mo, and to Ir of the surface; its sort is unchecked against measurements", "r²SCAN": 530.14, "RPBE": 530.2, "PBEsol": 530.39}, {"member": "Mo(CO)6", "note": "", "r²SCAN": 531.42, "RPBE": 531.39, "PBEsol": 531.47}], "agreement": {"margin": 0.1, "all methods": {"on_each_member's_sign": {"agree": 2, "disagree": 0}, "on_each_pair's_order": {"agree": 1, "disagree": 0}}, "RPBE against r²SCAN": {"on_each_member's_sign": {"agree": 2, "disagree": 0}, "on_each_pair's_order": {"agree": 1, "disagree": 0}, "mean_difference": 0.015, "mean_absolute_difference_as_percent_of_the_mean_size": 0.0, "mean_absolute_difference_in_changes_between_members_as_percent_of_their_mean_size": 7.0}, "PBEsol against r²SCAN": {"on_each_member's_sign": {"agree": 2, "disagree": 0}, "on_each_pair's_order": {"agree": 1, "disagree": 0}, "mean_difference": 0.15, "mean_absolute_difference_as_percent_of_the_mean_size": 0.0, "mean_absolute_difference_in_changes_between_members_as_percent_of_their_mean_size": 15.6}}}, {"quantity": "shift from the substrate's own line, of a surface atom that the species has changed, in eV", "methods_and_checks": ["Plane-wave PAW DFT in VASP 6.6.1, as the difference of total energies with and without a core hole, corrected on a surface for the hole's periodic images. Each functional takes the same structure, which r²SCAN+rVV10 in our DFT code relaxed, mostly from a learned potential's proposal. Each element's binding energies are tied to one measured line, so the functionals' agreement on their size shows little, and it's their changes between members that test them. The runs have a frozen core, and on our test molecules r²SCAN's 2p shifts of Al, Si, P and S were on average 6 to 7% larger than all-electron PySCF's, by up to 0.6 eV, and some metals' were off by as large a share or more. A small shift whose initial- and final-state parts nearly cancel can be off by a larger one. A member with unlike atoms of an element gives the sort that its note names. Unless the quantity names an element, that atom can be of another element from one member to the next, as the one that binds comes first. Outside metals each face has its own zero, its vacuum level, so a change of binding energy between faces includes that of their potentials, and spectra wouldn't show it as it stands. Members can differ in their site and coverage, and their own records have the known errors."], "members": [{"member": "MoOCl4", "note": "4f7/2 of surface Ir bonded to 9 Ir, and to O of the species; its sort is unchecked against measurements", "r²SCAN": -0.06, "RPBE": -0.06, "PBEsol": -0.06}, {"member": "Mo(CO)6", "note": "4f7/2 of surface Ir bonded to 9 Ir, and to C of the species; its sort is unchecked against measurements", "r²SCAN": 0.23, "RPBE": 0.18, "PBEsol": 0.16}], "agreement": {"margin": 0.1, "all methods": {"on_each_member's_sign": {"agree": 1, "disagree": 0, "too_close_to_tell": 1}, "on_each_pair's_order": {"agree": 1, "disagree": 0}}, "RPBE against r²SCAN": {"on_each_member's_sign": {"agree": 1, "disagree": 0, "too_close_to_tell": 1}, "on_each_pair's_order": {"agree": 1, "disagree": 0}, "mean_difference": -0.025, "mean_absolute_difference_as_percent_of_the_mean_size": 17.2, "mean_absolute_difference_in_changes_between_members_as_percent_of_their_mean_size": 17.2}, "PBEsol against r²SCAN": {"on_each_member's_sign": {"agree": 1, "disagree": 0, "too_close_to_tell": 1}, "on_each_pair's_order": {"agree": 1, "disagree": 0}, "mean_difference": -0.035, "mean_absolute_difference_as_percent_of_the_mean_size": 24.1, "mean_absolute_difference_in_changes_between_members_as_percent_of_their_mean_size": 24.1}}}]}